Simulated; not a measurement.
{"reaction": "[ReO₃Cl(H₂O)₂] + Cl⁻ + H⁺ ⇌ [ReO₂Cl₂(OH)(H₂O)] + H₂O", "what": "Exchange of hydroxide, oxide or water for Cl⁻, and a proton, to give Re(VII) with 2 × chloride, at a net charge of 0", "ligand": {"name": "chloride", "as_a_neutral_molecule": "HCl", "SMILES_without_its_movable_protons,_and_with_its_donors_numbered": "[Cl-:1]"}, "about": "An equilibrium in water at 25 °C and infinite dilution, of the sort that decides what wet etches, cleans and polishes dissolve and keep in solution. A complex here has one central atom, and is given in its lowest form found, with whatever number of bound waters that has. Ions and ligands are crossed to fill series, so many of these species would really precipitate, polymerise or react further, or form too slowly to be seen, and none of that is considered.", "series": ["Exchange of hydroxide, oxide or water for Cl⁻, and a proton, to give M(VII) with 2 × chloride, at a net charge of 0", "Exchange of hydroxide, oxide or water for L, with a charge of −1, and a proton, to give Re(VII) with 2 × L, at a net charge of 0", "Exchange of hydroxide, oxide or water for Cl⁻, and a proton, to give Re(VII) with n × chloride, at a net charge of 0", "Exchange of hydroxide, oxide or water for Cl⁻, and a proton, to give Re(VII) with 2 × chloride, at a net charge of q"], "method": {"solvent": "There are two models of the water, both inside a continuum. The fuller one gives each solute 12 explicit outer waters, beyond any that are bound to its centre. The other has no outer waters. The continuum has no hydrogen bonds, and hydrates small or highly charged ions too weakly, so without outer waters a reaction that neutralises charge is often too favourable by many powers of ten.", "structures": "The learned potential OrbMol-v2, with a cheap continuum and corrections from DFT, searched the number of bound waters, the donors, the protons' places, the shape and the conformation. The lowest forms were then relaxed in B3LYP-D4 by PySCF, in C-PCM water with SMD's radii, with def2-SVP on H to F, def2-TZVP on heavier atoms (less the main groups' f functions), and diffuse functions on N, chalcogens and halogens. They were ranked by their free energy in ωB97M-V, the main method, less 8 kJ/mol for each bound water, which is our estimate of its gain from outer waters. The lowest was given outer waters, as were any close second and any likely form with one or two more bound waters, which may last only among outer ones. The lowest of those was then taken, by that method and the potential's vibrations, or by DFT's own where those were in doubt. It's used in every method. The model with no outer waters uses the form from which that cluster was begun, which needn't be its own lowest. Except under its clusters, a species is described below as it is with no outer waters.", "outer_waters": "The learned potential searched about 250 arrangements of the outer waters on that form, and B3LYP-D4 relaxed the whole of the likeliest cluster in which the solute keeps its protons and ligands. Its vibrations are from one-sided differences of DFT's forces, less the potential's estimate of their anharmonic error. A solute X has the chemical potential of X(H₂O)₁₂, less that of (H₂O)₁₂ at a twelfth of the liquid's concentration. One minimum so stands for the liquid's many arrangements. Bound waters may come off as it relaxes, which leaves more than 12 outer ones, and those further ones are subtracted at water's own chemical potential. The solute's conformation isn't searched again among the waters, so it may keep an inner hydrogen bond that they would really open. A free ligand, or an ion with only water's ligands, usually has the mean of two or three independent searches. Any CCSD(T) value with outer waters is ωB97M-V's, plus what CCSD(T) changes in the reaction without them, in which each proton is for this counted as H₃O⁺ less H₂O. There is none if a species has another form among the waters.", "free_energies": "All methods share the terms for nuclear motion: a rigid rotor with B3LYP-D4's unscaled harmonic vibrations, from differences of its forces, with Grimme's free-rotor entropy for modes under about 100 cm⁻¹. Small imaginary wavenumbers, which waters' nearly free turns often give, count as real. The terms include the spin's multiplicity and the symmetry number, which for a complex and its clusters is that of its donors on the nearest ideal polyhedron, halved if it's chiral and its ligand isn't. A linear complex has the whole molecule's, if that is larger. Other forms, conformers and orbital degeneracy aren't counted. Solutes are at 1 mol/L, and water is the pure liquid.", "stand_ins": "So it searched again, with a closed-shell element standing in for the centre, for the outer waters of [ReO₃Cl(H₂O)₂], and for the outer waters of [ReO₂Cl₂(OH)(H₂O)]. DFT relaxed both results with the real element, and the second was taken if it was clearly lower or a new form.", "energies": "Final energies are single points by PySCF, in the def2-TZVPD basis with density fitting, in SMD's continuum of water at 25 °C, with SMD18's radii for Br and I and at least 2 Å for each metal. Elements past Kr have def2's scalar-relativistic core potentials, and there is no other relativity, no spin–orbit coupling and no counterpoise correction. The second continuum is C-PCM, with 1.2 times the van der Waals radii (1.32 Å for H, and at least 2.4 Å for metals) and no surface tensions. The values in a vacuum are on the same structures. There most ions with two or more negative charges don't bind their last electrons, which only the basis holds in. CCSD(T) is a composite estimate of its basis limit in a vacuum, with ωB97M-V's solvation energy added: Hartree–Fock in quadruple zeta, MP2's correlation extrapolated from triple and quadruple zeta (both by PySCF), and Psi4's DLPNO-CCSD(T) less its local MP2 in triple zeta, with its normal cut-offs, but for a tight one on pairs and looser ones on triples. The bases are jun-cc-pV(n+d)Z for H, B to F and Al to Cl, cc-pwCVnZ for the d block, and aug-cc-pwCVnZ less its highest diffuse shell for the heavier p block, with core potentials from Cu on. The d block's outer cores and the heavier p block's d shells are correlated, and other cores are frozen. On 14 small reactions of ours, the local approximation was 0.014 eV (0.6% of their mean size) from canonical CCSD(T) on average, and at most 0.04 eV (3%), and bound every complex a little too weakly. The local approximation can err more for a metal's oxo ions than for other species. On seven such reactions it was within 0.04 eV of canonical CCSD(T) for four, and off by 1.0, 2.2 and 2.3 powers of ten for the rest, the last being for HMnO₄'s pKa with no outer waters, which it puts at −2.0 against the canonical −4.3 (about 50% off).", "water": "With outer waters, a water molecule's chemical potential is the step from (H₂O)₁₂ to (H₂O)₁₃, by the means of about 16 searches of each. Without them, it's that of one molecule in the continuum, at 55.34 mol/L.", "protons": "With outer waters, the proton's chemical potential is calculated, as the step from (H₂O)₁₂ to H⁺(H₂O)₁₂. Without them it isn't calculated: its hydration free energy is −1112.5 kJ/mol, which Tissandier and colleagues derived from measurements (as given by Kelly, Cramer and Truhlar, J. Phys. Chem. B 111, 408).", "properties": "Charges, spins and Wiberg's bond orders are of ωB97M-V's orbitals in SMD, in intrinsic atomic orbitals that are built on the free atoms' Hartree–Fock orbitals. The frontier levels are that calculation's too, where the lowest empty one is often a diffuse state, and the dipole is about the centre of mass.", "tests": "Of 464 species that were searched again with twice the starts, 13 came out over 14 kJ/mol lower with outer waters, which is 2.5 powers of ten in a constant, and 13 as much higher. The largest fall was 25 kJ/mol. Of 925 searches of outer waters on ions that had several, 1 ended over 25 kJ/mol above their middle one, or the lower of two. Such a stray is left out, but wouldn't be noticed in a complex with a ligand, which nearly always has only one. In 189 reactions with no outer waters, ωB97M-V/def2-QZVPPD was 2.9 kJ/mol from the main method on average (4.2% of their free energies' mean size). In 189 reactions with no outer waters, ωB97M-V by Psi4 was 0.9 kJ/mol from the main method on average (1.3% of their free energies' mean size).", "runs": "The runs below include those on rival forms, whose warnings needn't apply to the forms that are used."}, "no_value_with_outer_waters": "No cluster of [ReO₂Cl₂(OH)(H₂O)] lasted in DFT: in 5 attempts, a hydroxide or hydronium ion split off.", "results": [{"model": "with no outer waters", "equation": "[ReO₃Cl(H₂O)₂] + Cl⁻ + H⁺ ⇌ [ReO₂Cl₂(OH)(H₂O)] + H₂O", "known_error": "We found too few measured constants of this sort to check it. As a rough guide, this is the check of our binding constants. Against 553 binding constants that were measured, or follow from measured constants, ωB97M-V's values with no outer waters were 9.3 powers of ten off on average (185% of their mean size), with a mean error of +9.3.", "log₁₀ K of exchange": {"ωB97M-V": -5.9, "PBE0-D3(BJ)": -2.7, "r²SCAN-D4": -4.4, "LC-ωPBE-D3(BJ)": -2.7, "CCSD(T)": -4.6}, "agreement": "The 5 methods agree in sign, and span 3.2, or 54% of ωB97M-V's value. They share the structures and the model of the water, whose errors aren't in that spread.", "in_another_continuum": {"ωB97M-V in C-PCM": -9.5}}], "free_energy's_parts_kJ_per_mol": {"ωB97M-V energy in a vacuum": -1414.5, "ωB97M-V SMD solvation": 298.4, "the protons' cited hydration": 1112.5, "B3LYP-D4 nuclear motion, with spin and symmetry": 37.4, "total with no outer waters": 33.9}, "species": [{"species": "[ReO₃Cl(H₂O)₂]", "spin": "singlet", "coordination_number": 6, "shape": "distorted octahedral", "opposite_each_other": ["Cl and O", "H₂O and O", "H₂O and O"], "bonds_to_the_centre": [{"donor": "Cl", "B3LYP-D4_lengths_Å": [2.447], "ωB97M-V_bond_orders": [0.5]}, {"donor": "O", "B3LYP-D4_lengths_Å": [1.71, 1.71, 1.722], "ωB97M-V_bond_orders": [1.6, 1.6, 1.5]}, {"donor": "H₂O", "B3LYP-D4_lengths_Å": [2.287, 2.293], "ωB97M-V_bond_orders": [0.22, 0.22]}], "ωB97M-V_charges_e": {"Re": 2.1, "Cl": -0.54, "O, on average": -0.62, "H₂O, on average": 0.15}, "most_positive_proton": {"on": "O", "ωB97M-V_charge_e": 0.444, "B3LYP-D4_bond_length_Å": 0.973}, "ωB97M-V_levels_eV": {"highest filled": -10.888, "lowest empty": -0.815}, "ωB97M-V_dipole_D": 11.67, "ωB97M-V_SMD_solvation_energy_kJ_per_mol": -125.4, "CCSD_T1_diagnostic": 0.0221, "B3LYP-D4_zero_point_energy_kJ_per_mol": 160.3, "symmetry_number": 1, "searched": {"relaxations by the learned potential": 132, "constitutions ranked by DFT": 5, "forms that DFT began to relax": 6}, "other_forms": [{"form": "[ReO₃Cl(H₂O)]", "spin": "singlet", "shape": "trigonal bipyramidal", "donors": {"Cl": 1, "O": 3, "H₂O": 1}, "free_energy_above_it_with_no_outer_waters_kJ_per_mol": {"ωB97M-V": 2.0, "PBE0-D3(BJ)": -0.6, "r²SCAN-D4": 6.7, "LC-ωPBE-D3(BJ)": 2.1}}, {"form": "[ReO₃Cl]", "spin": "singlet", "shape": "tetrahedral", "donors": {"Cl": 1, "O": 3}, "free_energy_above_it_with_no_outer_waters_kJ_per_mol": {"ωB97M-V": -2.1, "PBE0-D3(BJ)": -6.1, "r²SCAN-D4": 7.9, "LC-ωPBE-D3(BJ)": -3.4}}], "forms_compared_with_outer_waters": {"about": "Each is from its own search, and as DFT left it. Their free energies are by ωB97M-V and the learned potential's vibrations, and are unsure by about 10 kJ/mol. ", "forms": [{"form": "[ReO₃Cl(H₂O)₂]", "spin": "singlet", "shape": "octahedral", "donors": {"Cl": 1, "O": 3, "H₂O": 2}, "free_energy_kJ_per_mol": 0}, {"form": "[ReO₃Cl(H₂O)]", "spin": "singlet", "shape": "trigonal bipyramidal", "donors": {"Cl": 1, "O": 3, "H₂O": 1}, "free_energy_kJ_per_mol": 43}]}, "its_clusters_with_outer_waters": [{"hydrogen_bonds_given_to_the_outer_waters": 4, "hydrogen_bonds_taken_from_them": 3, "ωB97M-V_charge_on_them_e": 0.26, "B3LYP-D4_bonds_to_the_centre_Å": {"Cl": [2.476], "O": [1.715, 1.715, 1.732], "H₂O": [2.206, 2.234]}, "ωB97M-V_chemical_potential_less_that_with_no_outer_waters_kJ_per_mol": -7.7}]}, {"species": "Cl⁻", "spin": "singlet", "ωB97M-V_most_negative_donor's_charge_e": -1.0, "ωB97M-V_levels_eV": {"highest filled": -8.9, "lowest empty": 2.17}, "ωB97M-V_dipole_D": 0.0, "ωB97M-V_SMD_solvation_energy_kJ_per_mol": -269.7, "CCSD_T1_diagnostic": 0.0066, "B3LYP-D4_zero_point_energy_kJ_per_mol": 0.0, "symmetry_number": 1, "its_clusters_with_outer_waters": [{"hydrogen_bonds_given_to_the_outer_waters": 0, "hydrogen_bonds_taken_from_them": 4, "ωB97M-V_charge_on_them_e": -0.25, "ωB97M-V_chemical_potential_less_that_with_no_outer_waters_kJ_per_mol": -32.2}, {"hydrogen_bonds_given_to_the_outer_waters": 0, "hydrogen_bonds_taken_from_them": 4, "ωB97M-V_charge_on_them_e": -0.27, "ωB97M-V_chemical_potential_less_that_with_no_outer_waters_kJ_per_mol": -30.5}, {"hydrogen_bonds_given_to_the_outer_waters": 0, "hydrogen_bonds_taken_from_them": 4, "ωB97M-V_charge_on_them_e": -0.26, "ωB97M-V_chemical_potential_less_that_with_no_outer_waters_kJ_per_mol": -31.9}]}, {"species": "[ReO₂Cl₂(OH)(H₂O)]", "spin": "singlet", "coordination_number": 6, "shape": "distorted octahedral", "opposite_each_other": ["Cl and O", "Cl and OH", "H₂O and O"], "bonds_to_the_centre": [{"donor": "Cl", "B3LYP-D4_lengths_Å": [2.343, 2.467], "ωB97M-V_bond_orders": [0.68, 0.49]}, {"donor": "O", "B3LYP-D4_lengths_Å": [1.69, 1.699], "ωB97M-V_bond_orders": [1.75, 1.71]}, {"donor": "OH", "B3LYP-D4_lengths_Å": [1.883], "ωB97M-V_bond_orders": [0.83]}, {"donor": "H₂O", "B3LYP-D4_lengths_Å": [2.332], "ωB97M-V_bond_orders": [0.2]}], "ωB97M-V_charges_e": {"Re": 2.04, "Cl, on average": -0.48, "O, on average": -0.47, "OH": -0.29, "H₂O": 0.14}, "most_positive_proton": {"on": "O", "ωB97M-V_charge_e": 0.443, "B3LYP-D4_bond_length_Å": 0.974}, "ωB97M-V_levels_eV": {"highest filled": -10.56, "lowest empty": -1.972}, "ωB97M-V_dipole_D": 6.67, "ωB97M-V_SMD_solvation_energy_kJ_per_mol": -65.9, "CCSD_T1_diagnostic": 0.0208, "B3LYP-D4_zero_point_energy_kJ_per_mol": 124.2, "symmetry_number": 0.5, "searched": {"relaxations by the learned potential": 132, "constitutions ranked by DFT": 6, "forms that DFT began to relax": 6}, "other_forms": [{"form": "[ReO₂Cl₂(OH)]", "spin": "singlet", "shape": "trigonal bipyramidal", "donors": {"Cl": 2, "O": 2, "OH": 1}, "free_energy_above_it_with_no_outer_waters_kJ_per_mol": {"ωB97M-V": 20.4, "PBE0-D3(BJ)": 15.9, "r²SCAN-D4": 22.0, "LC-ωPBE-D3(BJ)": 19.6}}], "B3LYP-D4_harmonic_wavenumbers_cm⁻¹": "104 146 156 159 188 200 206 251 261 290 307 322 346 379 530 642 690 786 969 1017 1590 3713 3720 3794", "B3LYP-D4_atoms_Å": "Re 0.000 0.000 0.000; Cl 1.330 -0.699 -1.797; Cl -1.611 0.528 -1.793; O 0.862 -0.898 1.157; O 0.652 1.557 0.080; O -1.544 0.160 1.066; O -0.899 -2.110 -0.424; H -2.339 0.569 0.678; H -1.541 -2.168 -1.153; H -1.350 -2.483 0.354"}], "run_times": ["a search by a learned potential (OrbMol-v2, with a cheap continuum), with single points and forces by B3LYP-D4 in C-PCM water in PySCF, 2 runs (10 to 11 atoms): 137 to 178 s each on 8 vCPUs (AMD EPYC).", "relaxation of the likeliest forms by B3LYP-D4 in C-PCM water, in PySCF, 2 runs (10 to 11 atoms): 226 to 238 s each on 8 vCPUs (AMD EPYC, Intel Xeon).", "a search by a learned potential (OrbMol-v2, with a cheap continuum), with single points by B3LYP-D4 in C-PCM water in PySCF (3 atoms): 18 s on 8 vCPUs (AMD EPYC).", "relaxation of the likeliest forms by B3LYP-D4 in C-PCM water, in PySCF (3 atoms): 17 s on 4 vCPUs (AMD EPYC).", "vibrations by B3LYP-D4 in C-PCM water, in PySCF, 6 runs (3 to 11 atoms): 5 to 321 s each on 4 vCPUs (AMD EPYC).", "def2-TZVPD single points in PySCF, in four functionals in SMD water, and in ωB97M-V also in C-PCM and a vacuum, 9 runs (1 to 11 atoms): 9 to 317 s each on 4 vCPUs (AMD EPYC, Intel Xeon).", "a search of outer waters by a learned potential (OrbMol-v2, with a cheap continuum), 6 runs (37 to 47 atoms): 419 to 865 s each on 32 vCPUs (AMD EPYC, Intel Xeon).", "relaxation with outer waters by B3LYP-D4 in C-PCM water, in PySCF, 9 runs (37 to 47 atoms): 310 to 2,060 s each on 16 vCPUs (AMD EPYC, Intel Xeon).", "a search of outer waters by a learned potential (OrbMol-v2, with a cheap continuum), with a closed-shell stand-in for the centre, 3 runs (41 to 47 atoms): 746 to 1,120 s each on 32 vCPUs (AMD EPYC, Intel Xeon).", "def2-TZVPD single points in PySCF, in three functionals in SMD water, 2 runs (41 to 47 atoms): 745 to 1,213 s each on 16 vCPUs (AMD EPYC, Intel Xeon).", "vibrations with outer waters by B3LYP-D4 in C-PCM water, in PySCF, 5 runs (37 to 47 atoms): 642 to 2,049 s each on 32 vCPUs (AMD EPYC, Intel Xeon).", "single point by B3LYP-D4 in C-PCM water, in PySCF (1 atoms): 11 s on 4 vCPUs (AMD EPYC).", "def2-TZVPD single points in PySCF, in three functionals in SMD water, 3 runs (37 atoms): 535 to 639 s each on 8 vCPUs (AMD EPYC, Intel Xeon)."]}